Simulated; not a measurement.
{"formula": "HfZr3C2Te2", "space_group": "P3m1", "property": "electric field gradients and quadrupole couplings", "method": {"name": "r²SCAN", "program": "dft", "known_error": "In our tests on 74 crystals, 83 quadrupole couplings of various elements lay typically 10% from the measured ones, and within 25% four times in five, though small ones can be far off."}, "notes": ["The gradients are for atoms at rest. Vzz is the tensor's principal value of largest size. A coupling is the size of eQVzz/h, for the isotope's tabulated quadrupole moment Q (Stone, IAEA, INDC(NDS)-0833, 2021). A site's number counts its element's sites in the structure's order.", "Spin–orbit coupling is left out, which can move the gradients at and beside Hf and Te. In our tests it moved some heavy elements' by next to nothing, and Bi's in Bi₂Se₃ by over half."], "structure": {"cell": {"a": 3.551, "c": 13.237}, "sites": [["Hf", "1a", 0, 0, 0], ["Zr", "1a", 0, 0, 0.3227], ["Zr", "1b", "1/3", "2/3", 0.5003], ["Zr", "1b", "1/3", "2/3", 0.8245], ["C", "1c", "2/3", "1/3", 0.4112], ["C", "1c", "2/3", "1/3", 0.9164], ["Te", "1a", 0, 0, 0.6627], ["Te", "1b", "1/3", "2/3", 0.1596]], "relaxed_in": "r²SCAN", "starting_structure": "a calculated one from the Open Quantum Materials Database"}, "values": {"sites": {"Hf": {"Vzz_1e21_V_per_m2": 8.05, "asymmetry": 0.0, "Vzz_axis": "along c", "isotope": "177Hf", "quadrupole_coupling_size_MHz": 656, "highest_NQR_line_MHz": 141}, "Zr1": {"Vzz_1e21_V_per_m2": 3.39, "asymmetry": 0.0, "isotope": "91Zr", "quadrupole_coupling_size_MHz": 14.4, "highest_NQR_line_MHz": 4.33}, "Zr2": {"Vzz_1e21_V_per_m2": 3.12, "asymmetry": 0.0, "isotope": "91Zr", "quadrupole_coupling_size_MHz": 13.3, "highest_NQR_line_MHz": 3.98}, "Zr3": {"Vzz_1e21_V_per_m2": 2.63, "asymmetry": 0.0, "isotope": "91Zr", "quadrupole_coupling_size_MHz": 11.2, "highest_NQR_line_MHz": 3.36}, "C1": {"Vzz_1e21_V_per_m2": 0.21, "asymmetry": 0.0}, "C2": {"Vzz_1e21_V_per_m2": 0.12, "asymmetry": 0.0}, "Te1": {"Vzz_1e21_V_per_m2": 10.2, "asymmetry": 0.0}, "Te2": {"Vzz_1e21_V_per_m2": 11.5, "asymmetry": 0.0}}}, "ground_state": {"method": "r²SCAN", "program": "dft", "energy_above_hull_meV_per_atom": 32, "magnetic_order": "none"}, "notes_on_the_results": {"notes": ["At Zr1, Zr2, Zr3, C1, C2, Te1 and Te2, a coarser mesh of k-points may change the gradient by up to a quarter, or by 0.04 × 10²¹ V/m² where it is small."]}, "run_times": {"this_property": ["r²SCAN single point with electric field gradients, 2 runs (8 atoms): 16 s (1,620 k-points) and 34 s (3,703 k-points) on 16 vCPUs (AMD EPYC)."]}}